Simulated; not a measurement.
{"formula": "La2CuTe4", "space_group": "P2_1", "property": "plasma frequency and Fermi velocity", "method": {"name": "r²SCAN+rVV10", "program": "The DFT code and BoltzTraP2 26.3.1", "known_error": "In our tests on 28 metals, its plasma frequencies missed the measured ones by 13% in the median and were mostly too high, most of all in the magnets Fe and FeSn, at 1.7 and 2.6 times the measured."}, "notes": ["BoltzTraP2 interpolated the bands from 1020 irreducible k-points. The sums over the Fermi surface are at 300 K, without spin–orbit coupling. The plasma frequency is Drude's, unscreened. All electrons are taken to have one mean free path λ, which isn't calculated. Correlations that make electrons heavier are left out."], "caution": "Some of these results are doubtful; see the notes after them.", "values": {"plasma_frequency_eV": 3.07, "rms_fermi_velocity_1e5_m_per_s": 12.3, "resistivity_times_mean_free_path_1e-16_ohm_m2": 63.7, "lowest_plasma_frequency_eV": 0.13, "highest_plasma_frequency_eV": 5.32, "resistivity_times_mean_free_path_along_best_axis_1e-16_ohm_m2": 21.3, "resistivity_times_mean_free_path_along_worst_axis_1e-16_ohm_m2": null}, "structure": {"cell": {"a": 6.422, "b": 8.557, "c": 7.695, "beta": 90.29}, "sites": [["La", "2a", 0.0029, 0, 0.2288], ["La", "2a", 0.4947, 0.8814, 0.7615], ["Cu", "2a", 0.2002, 0.6555, 0.4199], ["Te", "2a", 0.0072, 0.8538, 0.6161], ["Te", "2a", 0.248, 0.6897, 0.0896], ["Te", "2a", 0.2534, 0.1917, 0.9207], ["Te", "2a", 0.4847, 0.5325, 0.6198]], "relaxed_in": "r²SCAN+rVV10", "starting_structure": "a calculated one from the Materials Project"}, "ground_state": {"method": "r²SCAN+rVV10", "program": "dft", "energy_above_hull_meV_per_atom": 39, "magnetic_order": "none"}, "notes_on_the_results": {"notes": ["The plasma frequency is 5.32 eV along a, 0.20 along b and 0.13 along c, with a root mean square of 3.07. On their own k-mesh, these sums have 0.072 states per eV and atom at the Fermi level.", "The resistivity times λ is 21.3 × 10⁻¹⁶ Ω m² along a, 15000 along b and 37000 along c, with a harmonic mean of 63.7. A product of over 999 isn't given as a value, since it is only rough, and the k-mesh's noise can make it far too low.", "A plasma frequency under 0.2 eV may be mostly the k-mesh's noise.", "Its free electrons move almost only along one direction. Such a metal often opens a gap by a Peierls distortion, which needs a larger cell or less symmetry than the relaxation allows.", "The remaining notes are on the crystal's structure and ground state.", "Learned potentials relaxed some other structures of this formula and put them higher, and DFT didn't calculate them, so one may still be lower."]}, "run_times": {"this_property": ["r²SCAN+rVV10 single point with band energies, 7 runs (14 atoms, 108 k-points): from 33 s (bands at 62 k-points) to 2.9 min (bands at 1,020 k-points) on 16 vCPUs (AMD EPYC), summing to 9.9 min.", "BoltzTraP2, band interpolation and Boltzmann transport, 4 runs (14 atoms, 2 bands): from 3 s (62 irreducible k-points) to 6 s (1,020 irreducible k-points) on 4 vCPUs (AMD EPYC), summing to 15 s.", "Together these used 2.7 vCPU-hours."]}}